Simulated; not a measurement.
{"formula": "RbEuS2", "space_group": "R-3m", "property": "magnetic moments under pressure", "method": {"name": "r²SCAN+rVV10, from cells of slightly less and more volume with the shape and atoms relaxed, at 0 K", "program": "dft", "known_error": "In our tests of r²SCAN on three strongly magnetic metals, the net moment's fall with pressure was within 12% of the measured one in two of them, but three times too small in YFe₂, and in 29 crystals whose d ln m/d ln V was 1 or more, another meta-GGA found no magnetic order in half, and typically differed by a factor of two in the rest."}, "notes": ["The remaining notes are on the crystal's structure and ground state.", "r²SCAN can make the volume of a compound of divalent Eu 5% too small. It also binds trivalent Eu too weakly, by about 0.6 eV for each Eu atom beyond its usual error, in our test against measurement."], "caution": "The crystal's structure or ground state is in some doubt; see the notes after the results.", "values": {"log_moment_slope_with_log_volume": 0.12, "hydrostatic_bulk_modulus_GPa": 40.9}, "structure": {"cell": {"a": 4.186, "c": 22.537}, "sites": [["Rb", "3a", 0, 0, 0], ["Eu", "3b", 0, 0, 0.5], ["S", "6c", 0, 0, 0.2315]], "relaxed_in": "r²SCAN+rVV10", "starting_structure": "a measured one from the Crystallography Open Database"}, "ground_state": {"method": "r²SCAN+rVV10", "program": "dft", "energy_above_hull_meV_per_atom": 28, "magnetic_order": "ferromagnetic", "kind_of_order_is_decided_in_this_method": false}, "notes_on_the_results": {"notes": ["With 2% less and more volume (steps of 0.02 in ln V), and the shape and atoms relaxed, in the same magnetic order, the pressure changes by +0.86 and −0.78 GPa, which is a bulk modulus of 40.9 GPa. Each 1% of volume changes a by 0.32% and c by 0.35%.", "The integral of the spin density's size, which is 1.72 μB per atom, changes by −0.24% when squeezed and by +0.25% when stretched, so d ln m/d ln V is 0.12. The net moment doesn't change.", "The remaining notes are on the crystal's structure and ground state.", "Its Eu has a moment of about 6 μB, which marks it as trivalent, or nearly so. The real trivalent ion has no moment in its ground state, since its orbital moment, which is left out here, cancels its spin. r²SCAN+rVV10 also puts its one empty majority-spin 4f level at or just above the Fermi level, which closes any real gap or makes it far too narrow.", "The magnetic order is undecided, since the lowest states are too close to rank with confidence.", "r²SCAN puts europium's filled 4f states too high, which often closes a gap, and then makes its magnetic order unreliable. In that functional the crystal's electrons nearly fill whole bands, so the real one may well be a semiconductor.", "r²SCAN+rVV10 can choose the wrong magnetic order in a metal."]}, "run_times": {"this_property": ["r²SCAN+rVV10 relaxation in a fixed cell, 5 runs (4 atoms, 2,048 k-points, spin-polarised): from 12 s (2 steps) to 26 s (3 steps) on 16 vCPUs (AMD EPYC), summing to 91 s."]}}